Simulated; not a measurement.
{"formula": "C13H9MnNO5", "space_group": "Imma", "property": "effective masses", "method": {"name": "r²SCAN+rVV10 without spin–orbit coupling or phonons, as the bare bands' conductivity masses, averaged over each edge's carriers at 300 K", "program": "The DFT code and BoltzTraP2 26.3.1", "known_error": "We have no test on magnets or on bands as narrow as its electrons' and holes', whose masses depend strongly on the functional, and whose real carriers often hop as small polarons."}, "notes": ["A carrier's mass is the harmonic mean over directions.", "The distance to the next band is the least at one k-point, among the states within 0.1 eV of the edge.", "The moments are held in their order, which a real crystal may have lost at 300 K. Another order, even of nearly the same energy, can halve or double a heavy mass.", "Values are capped at 50 mₑ. A heavier mass is only rough, and the interpolation's noise can make it far too light.", "Coordinates of k are in the reciprocal axes of the conventional cell.", "The remaining notes are on the crystal's structure and ground state.", "Without a U, the gap in r²SCAN+rVV10 of a compound with moments on an open d shell can be several times too narrow.", "r²SCAN+rVV10 can choose the wrong magnetic order, or give one to a crystal that really has none."], "caution": "Some of these results are doubtful; see the notes after them.", "values": {"electron_mass_mₑ": 4.8, "electron_masses_by_direction_mₑ": {"along b": 2.6, "along c": 6.8, "along a": 11}, "electron_density_of_states_mass_mₑ": 6.6, "effective_density_of_conduction_states_at_300_K_per_cm3": 4.2e+20, "conduction_bottom_at": "zone-boundary point k = (0, 1, 0)", "distance_to_the_next_conduction_band_of_its_spin_eV": 0.04, "hole_mass_mₑ": "over 50", "hole_masses_by_direction_mₑ": {"along a": "over 50", "along c": "over 50", "along b": "over 50"}, "hole_density_of_states_mass_mₑ": 22, "effective_density_of_valence_states_at_300_K_per_cm3": 2.6e+21, "valence_top_at": "zone-boundary point k = (0.5, 0, 0.5)", "distance_to_the_next_valence_band_of_its_spin_eV": 0.14}, "structure": {"cell": {"a": 7.184, "b": 19.56, "c": 9.202}, "sites": [["N", "4e", 0, 0.25, 0.5176], ["H", "4e", 0, 0.25, 0.9331], ["H", "8h", 0, 0.1455, 0.5191], ["H", "8h", 0, 0.14, 0.7937], ["H", "16j", 0.2033, 0.0605, 0.455], ["Mn", "4c", 0.25, 0.25, 0.25], ["C", "4e", 0, 0.25, 0.8157], ["C", "8h", 0, 0.0678, 0.0483], ["C", "8h", 0, 0.1413, 0.0957], ["C", "8h", 0, 0.1897, 0.5889], ["C", "8h", 0, 0.1889, 0.7385], ["C", "16j", 0.1677, 0.0335, 0.0242], ["O", "4e", 0, 0.25, 0.3736], ["O", "16j", 0.156, 0.1699, 0.1118]], "relaxed_in": "r²SCAN+rVV10", "starting_structure": "a measured one from the Crystallography Open Database"}, "ground_state": {"method": "r²SCAN+rVV10", "program": "dft", "energy_above_hull_meV_per_atom": 252, "magnetic_order": "antiferromagnetic"}, "notes_on_the_results": {"notes": ["The valence band comes within 0.02 eV of its top at the zone-boundary point k = (0, 1, 0) too.", "Holes, whose edge lies at the zone-boundary point k = (0.5, 0, 0.5): 1000 mₑ along a, 3300 along c and 3700 along b, with a harmonic mean of 1900. Their band comes within 0.02 eV of that edge at the zone-boundary point k = (0, 1, 0), where the gap counts as direct. Their density-of-states mass, with all bands and valleys, is 21.8 mₑ. At the edge's own wavevector, the next band of its spin lies 0.14 eV lower. Among the states within 0.1 eV of the edge, that vertical distance is no smaller.", "The gap of these bands, 1.47 eV, is well under HSE06's, 2.93, so their edges may be other states than the real ones, or have other shapes."]}, "run_times": {"this_property": ["r²SCAN+rVV10 single point with band energies, 6 runs (58 atoms, 64 k-points, spin-polarised): from 32 s (bands at 1 k-point) to 4.0 min (bands at 320 k-points) on 16 vCPUs (AMD EPYC), summing to 13 min.", "BoltzTraP2, band interpolation and Boltzmann transport (58 atoms, 12 bands, 386 irreducible k-points): 4 s on 4 vCPUs (AMD EPYC).", "Together these used 3.5 vCPU-hours."]}}